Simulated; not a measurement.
{"formula": "Hf2Nb4In3C3", "space_group": "C2/c", "property": "Bader charges", "method": {"name": "r²SCAN, with Bader's analysis of the density", "program": "our DFT code", "known_error": "In our tests on over 100 crystals, our DFT code's and VASP's mean charges of an element differed by 0.01 e in the median, and by about 0.3 e at most, in perchlorates, where our DFT code's match a calculation with all the electrons."}, "notes": ["A Bader charge is not an oxidation state: in a salt it's usually smaller, and in an alloy it also counts how the atoms share the space.", "Our own script averages the atoms' charges, and gives any maximum of the density on a bond between two like atoms of a non-metal or metalloid to those atoms.", "Electrons between the atoms, as in an electride, count as an atom's unless the density has a maximum there.", "The values leave out spin–orbit coupling."], "values": {"mean_charges_e": {"Hf": 1.61, "Nb": 1.19, "In": -0.66, "C": -2.0}, "mean_basin_volumes_Å3": {"Hf": 13.8, "Nb": 14.7, "In": 24.1, "C": 12.2}}, "structure": {"cell": {"a": 9.613, "b": 5.553, "c": 14.991, "beta": 102.38}, "sites": [["Hf", "8f", 0.0525, 0.0823, 0.9116], ["Nb", "8f", 0.1102, 0.4136, 0.0809], ["Nb", "8f", 0.2244, 0.4179, 0.4189], ["In", "4e", 0, 0.5682, 0.25], ["In", "8f", 0.1747, 0.091, 0.2508], ["C", "4c", 0.25, 0.25, 0], ["C", "8f", 0.0839, 0.2516, 0.5]], "relaxed_in": "r²SCAN", "starting_structure": "a calculated one from the Open Quantum Materials Database"}, "ground_state": {"method": "r²SCAN", "program": "our DFT code", "energy_above_hull_meV_per_atom": 0, "magnetic_order": "none"}, "run_times": {"this_property": ["Our DFT code, r²SCAN single point with Bader charges (24 atoms, 243 k-points): 40 s on 16 vCPUs (AMD EPYC)."]}}